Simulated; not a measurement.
{"formula": "PtGeSe4", "space_group": "C2/m", "property": "Seebeck coefficient against doping and temperature", "of": {"carriers": "holes"}, "method": {"name": "Boltzmann equation at a constant relaxation time, on HSE06's bands with spin–orbit coupling, as our own script fitted them to its levels and r²SCAN's", "program": "The DFT code and BoltzTraP2 26.3.1", "known_error": "In our tests on 16 doped crystals with gaps under 1 eV in r²SCAN, it missed 66 measured coefficients by 20 μV/K in the median, and nine in ten by under 70."}, "notes": ["BoltzTraP2 interpolated the bands from 538 k-points that symmetry leaves distinct, and misses further points near the edges by about 2 meV.", "Each mass is that of one parabolic band with as many holes and the same conductivity or Seebeck coefficient. Those are of the holes alone, and count the undoped crystal's own among them.", "The values without an axis are for grains of all orientations side by side. In so low a symmetry the axes are the conductivity's principal ones, which are found anew at each doping and temperature.", "While one sign of carrier conducts, the coefficient depends on how the relaxation time changes with energy, and not on its length. The second set of values has scattering in proportion to the density of states, which in doped crystals missed measurements by more, nearly always falling short, and sometimes had the wrong sign.", "The highest power factor is sought among the dopings of 10¹⁷ to 10²¹ per cm³ that give the coefficient the carriers' own sign, and leave the Fermi level within 0.5 eV of the gap.", "Doping only moves the Fermi level in the static crystal's bands, which is crude at 10²¹ per cm³. Phonon drag and polarons are left out, and whether the crystal can be so doped or so heated isn't calculated."], "caution": "Some of these results are doubtful; see the notes after them.", "structure": {"cell": {"a": 11.786, "b": 3.66, "c": 6.29, "beta": 100.46}, "sites": [["Pt", "2a", 0, 0, 0], ["Ge", "2d", 0, 0.5, 0.5], ["Se", "4i", 0.124, 0, 0.368], ["Se", "4i", 0.382, 0, 0.1223]], "relaxed_in": "r²SCAN+rVV10", "starting_structure": "a calculated one from the Alexandria database"}, "values": {"net_doping_per_cm3": [1e+18, 1e+19, 1e+20, 1e+21], "seebeck_coefficient_microvolt_per_K": {"300 K": [444, 250, 88, 27], "600 K": [534, 337, 156, 54], "900 K": [479, 394, 209, 83]}, "seebeck_coefficient_with_scattering_by_density_of_states_microvolt_per_K": {"300 K": [398, 207, 57, -7], "600 K": [484, 288, 109, -11], "900 K": [500, 336, 147, -1]}, "seebeck_coefficient_by_axis_microvolt_per_K": {"best conducting": {"300 K": [436, 242, 79, 11], "600 K": [519, 322, 139, 22], "900 K": [521, 371, 182, 41]}, "second": {"300 K": [460, 266, 102, 46], "600 K": [555, 358, 175, 87], "900 K": [398, 415, 229, 124]}, "third": {"300 K": [496, 300, 122, 31], "600 K": [594, 397, 209, 63], "900 K": [425, 463, 275, 96]}}, "conductivity_over_relaxation_time_1e18_per_ohm_m_s": {"300 K": [0.066, 0.64, 5.5, 37], "600 K": [0.057, 0.56, 5.2, 34], "900 K": [0.062, 0.5, 4.7, 32]}, "conductivity_over_relaxation_time_by_axis_1e18_per_ohm_m_s": {"best conducting": {"300 K": [0.15, 1.5, 12, 48], "600 K": [0.12, 1.2, 10, 44], "900 K": [0.12, 0.96, 8.6, 40]}, "second": {"300 K": [0.029, 0.29, 2.9, 37], "600 K": [0.029, 0.29, 2.9, 35], "900 K": [0.038, 0.28, 2.8, 32]}, "third": {"300 K": [0.015, 0.16, 2.0, 26], "600 K": [0.02, 0.2, 2.3, 25], "900 K": [0.033, 0.24, 2.6, 23]}}, "undoped_seebeck_coefficient_microvolt_per_K": {"600 K": 231, "900 K": 155}, "undoped_seebeck_coefficient_with_scattering_by_density_of_states_microvolt_per_K": {"600 K": 646, "900 K": 470}, "undoped_seebeck_coefficient_by_axis_microvolt_per_K": {"best conducting": {"600 K": 618, "900 K": 420}, "second": {"600 K": -195, "900 K": -105}, "third": {"600 K": -279, "900 K": -124}}, "undoped_conductivity_over_relaxation_time_1e18_per_ohm_m_s": {"600 K": 0.00084, "900 K": 0.033}, "undoped_conductivity_over_relaxation_time_by_axis_1e18_per_ohm_m_s": {"best conducting": {"600 K": 0.0014, "900 K": 0.05}, "second": {"600 K": 0.00065, "900 K": 0.026}, "third": {"600 K": 0.00049, "900 K": 0.023}}, "undoped_carriers_of_each_sign_per_cm3": {"600 K": 9600000000000000.0, "900 K": 4.3e+17}, "fermi_level_below_the_valence_band_top_eV": {"300 K": [-0.07, -0.01, 0.1, 0.4], "600 K": [-0.2, -0.08, 0.07, 0.38], "900 K": [-0.34, -0.17, 0.03, 0.35]}, "conductivity_mass_in_electron_masses": {"300 K": [0.43, 0.44, 0.51, 0.77], "600 K": [0.5, 0.5, 0.55, 0.82], "900 K": [0.56, 0.57, 0.6, 0.89]}, "seebeck_mass_in_electron_masses": {"300 K": [0.68, 0.68, 0.67, 0.9], "600 K": [0.68, 0.68, 0.7, 0.91], "900 K": [0.72, 0.72, 0.74, 0.96]}, "highest_power_factor_over_relaxation_time_1e10_W_per_m_K2_s": {"300 K": 5.0, "600 K": 13, "900 K": 23}, "doping_at_that_power_factor_per_cm3": {"300 K": 4e+19, "600 K": 1e+20, "900 K": 4e+20}, "seebeck_coefficient_at_that_power_factor_microvolt_per_K": {"300 K": 152, "600 K": 141, "900 K": 125}, "gap_of_these_bands_eV": 0.94}, "ground_state": {"method": "r²SCAN+rVV10", "program": "dft", "energy_above_hull_meV_per_atom": 0, "magnetic_order": "none"}, "notes_on_the_results": {"notes": ["The bands are r²SCAN's, corrected by a fit to HSE06's own levels at 45 k-points. Near the edges the fit misses a point that is left out of it by about 6 meV, on average.", "The bands have a gap of 0.94 eV, against a gap of 0.68 eV in r²SCAN with spin–orbit coupling. HSE06 was made self-consistent on a thin k-mesh, which can widen a narrow gap by about 0.05 eV.", "Within 0.3 eV of their top, the valence bands have maxima at Γ (one valley) and at the zone-boundary point k = (1, 0, 0) (one valley, 0.28 eV lower). Here k is in the reciprocal axes of the conventional cell. Valleys with a barrier of under 15 meV between them count as one.", "The undoped crystal's own electrons and holes change the coefficient by 10 μV/K or more up to 10¹⁸ per cm³ at 900 K, and the second set's often at heavier doping and lower temperature too. Those values hang on the gap, and on giving electrons and holes the same relaxation time.", "The undoped values hang on the gap, and the coefficient above all on the assumption that electrons and holes have the same relaxation time. At 600 K they hold only for a perfect crystal, since a real one's defects can outnumber so few carriers. At 300 K the gap is too wide for the sums to give them.", "The remaining notes are on the crystal's structure and ground state.", "At its size, the gap in r²SCAN+rVV10 is typically 20 to 40% too narrow, by our tests, and can be under half the real one."]}, "run_times": {"this_property": ["r²SCAN single point, 2 runs (6 atoms): 10 s (80 k-points) and 20 s (288 k-points) on 4 vCPUs (Intel Xeon).", "r²SCAN single point with band energies (6 atoms, 200 k-points, bands at 282 k-points): 8 s on 16 vCPUs (AMD EPYC).", "r²SCAN single point with band energies, 2 runs (6 atoms, 200 k-points): 13 s (bands at 15 k-points) and 17 s (bands at 50 k-points) on 4 vCPUs (Intel Xeon).", "r²SCAN+SOC single point with band energies, 8 runs (6 atoms, 128 k-points): from 7 s (bands at 13 k-points) to 43 s (bands at 152 k-points) on 16 vCPUs, summing to 2.0 min.", "Gaussian-process model of a hybrid's correction to the bands, 3 runs: 1 s each on 4 vCPUs (Intel Xeon), summing to 3 s.", "HSE06+SOC single point with band energies, 2 runs (6 atoms, 36 k-points, light settings): 43 s (bands at 18 k-points) and 43 s (bands at 14 k-points) on 16 vCPUs (AMD EPYC).", "BoltzTraP2, band interpolation and Boltzmann transport (6 atoms, 7 bands, 538 irreducible k-points): 7 s on 4 vCPUs (Intel Xeon).", "BoltzTraP2, band interpolation and search for valleys (6 atoms, 7 bands, 538 irreducible k-points): 5 s on 4 vCPUs (Intel Xeon).", "Together these used 62 vCPU-minutes."]}}